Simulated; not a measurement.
{"formula": "Mn3Sb(PO4)6", "space_group": "R3", "property": "orbital make-up of the electronic states", "method": {"name": "r²SCAN+U (U = 1.7 eV on Mn), with Löwdin's projections of the states", "program": "our DFT code", "known_error": "In our tests on eleven compounds of Cr to Ni, VASP's U, which acts on other orbitals than our DFT code's, gave the d states 1 to 9 points more of the valence edge, in one made the lowest empty state another band's, and moved the d states' centre up by up to 0.4 eV and the anion's p down by up to 0.6 in the five where those were compared, while another choice of orbitals often changes a share by 10 to 60% of itself."}, "notes": ["Our DFT code projects the states on free atoms' orbitals, made orthogonal by Löwdin's method, and our own script averages over energy, so counts and shares are approximate.", "A shell's centre is the mean energy of the middle 80% of its filled states, over all its element's atoms, and its marks are the means around their 10% and 90% points. Its count includes its share of the bonds, so a formally empty shell has one too.", "What a shell has below the lowest energy that is counted, as in the 2s bands of N, O and F, is left out, so its count can be short.", "Energies are from the Fermi level, and states are counted down to −12 eV, or −17 for Sb 5s. A shell may have gaps between its marks, so its centre is a mean and needn't be a level. Weight in a distant band can pull a mark far out, and the centre too.", "The U lowers the filled states of the shell that it acts on and raises the empty ones, so these figures depend on its size.", "Densities of states are of both spins, and are converged to about 5%, except beside narrow peaks and in dips. Those at the Fermi level are averaged over about 0.1 eV, so beside a steep edge they take in its tail.", "The rest of the states lies in shells that aren't named, such as most elements' outer s, or in no orbital, as between the atoms. Most metals' empty p shells aren't projected on, so their neighbours' counts and shares take in part of that weight.", "These states are calculated without spin–orbit coupling, which would split Sb 5p.", "The remaining notes are on the crystal's structure and ground state.", "r²SCAN+U can choose the wrong magnetic order, or give one to a crystal that really has none."], "caution": "The crystal's structure or ground state is in some doubt; see the notes after the results.", "structure": {"cell": {"a": 8.128, "c": 21.679}, "sites": [["Mn", "3a", 0, 0, 0], ["Mn", "3a", 0, 0, 0.2101], ["Mn", "3a", 0, 0, 0.5077], ["Sb", "3a", 0, 0, 0.7183], ["P", "9b", 0.0012, 0.712, 0.6065], ["P", "9b", 0.0065, 0.2852, 0.1103], ["O", "9b", 0.0855, 0.866, 0.2591], ["O", "9b", -0.0331, 0.1716, 0.7727], ["O", "9b", 0.008, 0.1959, 0.0484], ["O", "9b", 0.087, 0.8696, 0.5575], ["O", "9b", 0.1395, 0.679, 0.3359], ["O", "9b", 0.2008, 0.4518, 0.8275], ["O", "9b", 0.1371, 0.6345, 0.6135], ["O", "9b", 0.2069, 0.4452, 0.1243]], "relaxed_in": "r²SCAN+U (U = 1.7 eV on Mn)", "starting_structure": "a calculated one from the Materials Project"}, "values": {"filled_shells": {"Mn 3d": {"electrons_per_atom": 4.7, "centre_eV": -4.16, "lower_mark_eV": -6.6, "upper_mark_eV": -1.2}, "Sb 5s": {"electrons_per_atom": 0.6, "centre_eV": -10.46, "lower_mark_eV": -11.0, "upper_mark_eV": -5.0}, "Sb 5p": {"electrons_per_atom": 1.1, "centre_eV": -7.09, "lower_mark_eV": -8.9, "upper_mark_eV": -3.0}, "P 3p": {"electrons_per_atom": 1.0, "centre_eV": -5.17, "lower_mark_eV": -7.0, "upper_mark_eV": -2.1}, "O 2p": {"electrons_per_atom": 5.0, "centre_eV": -2.93, "lower_mark_eV": -6.9, "upper_mark_eV": -0.5}}, "states_at_the_fermi_level_per_eV_per_atom": 0.34, "mean_states_per_eV_per_atom_in_ranges_from_the_fermi_level": {"−1.5 to 0 eV": 0.75, "−0.3 to 0 eV": 0.64, "0 to 0.3 eV": 0.1, "0 to 1.5 eV": 0.02}, "shares_at_the_fermi_level_percent": {"O 2p": 96, "Mn 3d": 3, "the rest": 1}, "states_at_the_fermi_level_per_eV_per_atom_of_its_element": {"Mn 3d": 0.098, "Sb 5s": 0.003, "Sb 5p": 0.003, "P 3p": 0.005, "O 2p": 0.46}}, "ground_state": {"method": "r²SCAN+U", "program": "our DFT code", "energy_above_hull_meV_per_atom": 42, "magnetic_order": "ferrimagnetic", "kind_of_order_is_decided_in_this_method": false}, "notes_on_the_results": {"notes": ["Within 1.5 eV of the Fermi level the density of states, per eV and atom and averaged over about 0.1 eV, is highest (0.98) at −0.50 eV. It stays above half of that from −1.18 to −0.08 eV. Within 1.5 eV of the Fermi level it is lowest (0.000) at +1.15 eV.", "The remaining notes are on the crystal's structure and ground state.", "The crystal's relaxation moved far from the starting structure.", "The magnetic order is undecided, since the lowest states are too close to rank with confidence.", "The electrons with a U may settle in several states, and this is the lowest that a search found in this cell.", "The ground state's Fermi level lies less than 0.1 eV below a gap of about 2.1 eV, with 1 hole between them for every 34 atoms. A functional without exact exchange, or a high symmetry, can spread out a carrier that the real crystal traps.", "The crystal comes out as a metal with its U, which suits insulators: a U favours moments, and an order of charges or orbitals that would open a gap can be missed."]}, "run_times": {"this_property": ["Our DFT code, r²SCAN+U single point with density of states (34 atoms, 180 k-points, 990-point k-mesh for the density of states, spin-polarised): 19 min on 16 vCPUs (AMD EPYC)."]}}